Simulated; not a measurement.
{"material": "amorphous Ge₁₈Sn₁₀Se₇₂", "family": "selector and phase-change alloys", "design": {"base": "Se", "second": "Sn", "second_percent": 10, "third": "Ge", "third_percent": 18, "fourth": null, "fourth_percent": 0}, "nominal_atomic_percent": {"Ge": 18.0, "Se": 72.0, "Sn": 10.0}, "method": "One cell of this glass, which learned potentials quenched from the melt and DFT then relaxed. One cell's values scatter about the glass's. The melts were cooled under a load, which was chosen to bring six trial glasses near their measured densities. So fast a quench leaves more disorder than a real glass has, and the composition may really crystallise or unmix. VASP then calculated the cells in r²SCAN+rVV10 at one k-point, without spin. A cell counts as relaxed if no force is over 0.15 eV/Å. A learned potential proposes how the ions follow a strain or a field, and directions in which it slides are pinned. That can leave one cell's modulus a fifth too high. The moduli are Voigt's averages, an upper bound. Neighbours are counted within 0.4 Å of the sum of their covalent radii but not across four-membered rings, and their means are over the atoms. The mean bond length averages each kind of bond's median. The formation energy is from the elements' crystals and molecules, whose runs had their own cutoff and k-meshes, with no correction. The electrons' responses are plain r²SCAN's. The spectrum is of independent electrons on a finer mesh, with the empty bands raised by HSE06's shift. Tauc's line is fitted where α is 100,000 to 400,000 per cm. The index is at 1550 nm, from that spectrum alone. The index leaves out the defects' absorption, below the Tauc gap or under 0.25 eV in r²SCAN. A nearly gapless cell's index can be a fifth from the others'.", "check_against_measurements": {"summary": "Against measurements on chalcogenide films and glasses, this method's mean error, and its root-mean-square error in a change, were: density 3% low and 4% (32 cases, and 1 with no value); Young's modulus 14% low and 20% (32 cases); index 7% high and 11% (18 cases); dielectric constant κ 4% high and 24% (8 cases, and 2 with no value); Tauc gap 22% low and 29% (27 cases). Over amorphous materials of all sorts, they were 1% high and 2% for 50 bond lengths, and 1% high and 13% for 53 coordination numbers. Between like materials the Tauc gap did no better than predicting no change. There were too few cases to judge dielectric constant κ. No formation energy or thermal conductivity was compared.", "properties": {"density": {"bar": "met", "least_change_taken_as_resolved": "10%"}, "Young's modulus": {"bar": "missed, with an error in a change of 20%, against a bar of 13% and 44% for predicting no change", "least_change_taken_as_resolved": "22%"}, "refractive index": {"bar": "missed, with an error in a change of 11%, against a bar of 3.5% and 22% for predicting no change", "least_change_taken_as_resolved": "13%"}, "mean bond length": {"bar": "missed, with an error in a change of 2.7% among films, against a bar of 2% and 22% for predicting no change", "least_change_taken_as_resolved": "4%"}, "mean coordination number": {"bar": "missed, with an error in a change of 13% (15% among films), against a bar of 10% and 69% for predicting no change", "least_change_taken_as_resolved": "17%"}}, "failed": {"Tauc gap, between like materials": "an error in a change of 29%, against a bar of 9% and 24% for predicting no change"}}, "atoms_in_the_cell": {"Ge": 18, "Se": 72, "Sn": 10}, "density_g_per_cm3": 4.327, "youngs_modulus_gpa": 16.144, "mean_coordination": 2.58, "mean_bond_length_angstrom": 2.433, "formation_energy_ev_per_atom": -0.192, "static_dielectric_constant": 9.083, "refractive_index": 2.541, "tauc_gap_ev": 1.396, "bulk_modulus_gpa": 13.615, "shear_modulus_gpa": 6.198, "electronic_dielectric_constant": 6.316, "hse06_gap_between_levels_at_gamma_ev": 1.241, "failures": [], "structure_from_the_learned_potential": {"cubic_cell_side_angstrom": 14.56, "positions_angstrom": {"Ge": [[14.105, 12.679, 0.63], [1.255, 11.904, 8.895], [8.231, 14.272, 3.065], [12.072, 8.323, 8.091], [2.379, 3.727, 2.135], [12.309, 11.78, 7.574], [3.938, 14.38, 8.38], [3.501, 11.191, 6.239], [9.64, 12.611, 5.616], [6.244, 14.089, 0.07], [13.326, 0.498, 12.564], [0.56, 6.113, 7.755], [8.659, 8.889, 9.753], [3.103, 5.316, 10.543], [8.66, 5.891, 1.834], [5.421, 8.589, 5.411], [0.449, 1.493, 1.087], [11.35, 1.894, 10.682]], "Se": [[9.759, 10.334, 13.28], [9.564, 1.514, 2.255], [3.572, 8.898, 6.838], [0.023, 3.533, 2.224], [13.535, 5.91, 4.265], [3.786, 8.851, 13.603], [1.932, 12.412, 0.612], [6.986, 10.481, 10.222], [6.524, 2.766, 4.873], [8.637, 11.017, 4.144], [1.681, 1.417, 5.814], [8.134, 8.642, 13.657], [9.919, 12.007, 7.868], [12.054, 6.835, 12.779], [8.949, 6.855, 10.951], [14.208, 3.931, 7.706], [2.752, 1.207, 2.007], [3.095, 2.965, 10.809], [3.056, 4.806, 4.079], [1.23, 6.181, 11.723], [10.996, 9.462, 9.948], [2.393, 12.787, 12.909], [11.573, 7.896, 0.21], [8.005, 8.104, 7.625], [8.108, 14.439, 5.452], [7.176, 9.966, 6.414], [0.734, 1.613, 13.326], [4.977, 6.609, 11.168], [11.825, 4.445, 0.892], [6.268, 6.419, 5.663], [10.678, 6.598, 7.178], [2.168, 14.547, 4.071], [7.151, 4.222, 8.115], [12.911, 13.78, 6.469], [10.758, 2.693, 6.206], [1.302, 11.958, 6.506], [13.317, 10.954, 2.031], [11.253, 1.562, 13.021], [2.013, 14.011, 9.746], [4.55, 0.941, 13.725], [5.929, 0.317, 9.594], [13.485, 0.983, 10.244], [4.657, 9.25, 3.277], [3.673, 1.754, 6.98], [3.354, 4.428, 0.101], [9.637, 4.668, 0.03], [14.307, 9.465, 12.567], [11.046, 4.188, 10.13], [2.563, 10.107, 9.768], [9.798, 5.294, 3.831], [0.932, 7.346, 1.506], [11.685, 13.178, 4.53], [13.54, 11.66, 9.62], [7.226, 9.184, 1.154], [9.738, 0.794, 9.297], [13.176, 12.726, 13.006], [13.384, 0.027, 1.874], [9.446, 12.39, 2.32], [4.204, 11.464, 3.957], [5.036, 12.452, 7.532], [13.074, 4.814, 13.513], [0.523, 7.158, 5.585], [12.603, 9.803, 6.299], [7.373, 3.33, 12.114], [6.411, 5.217, 1.39], [5.869, 11.819, 14.028], [5.951, 14.35, 2.409], [8.791, 8.15, 2.557], [8.465, 0.178, 14.132], [8.33, 14.097, 11.881], [2.858, 5.857, 8.222], [13.955, 7.513, 9.308]], "Sn": [[5.592, 4.897, 3.76], [5.339, 1.926, 11.486], [8.976, 2.957, 4.229], [2.129, 10.322, 12.286], [9.408, 3.159, 8.492], [12.324, 4.865, 6.282], [7.018, 5.257, 10.48], [13.865, 9.002, 0.461], [2.308, 6.763, 13.997], [7.8, 11.643, 12.356]]}}, "structure_relaxed_by_dft": {"cubic_cell_side_angstrom": 14.642, "positions_angstrom": {"Ge": [[14.403, 12.991, 0.672], [1.153, 11.672, 8.941], [8.172, 14.307, 3.166], [11.994, 8.309, 8.204], [2.473, 4.047, 1.894], [12.296, 11.826, 7.734], [3.941, 14.227, 8.361], [3.357, 11.018, 6.185], [9.662, 12.719, 5.752], [6.296, 14.292, 0.105], [13.506, 0.616, 12.668], [0.338, 6.055, 7.961], [8.645, 8.914, 9.918], [3.086, 5.32, 10.588], [8.704, 5.873, 1.864], [5.652, 8.61, 5.273], [0.653, 1.74, 1.051], [11.444, 1.94, 10.78]], "Se": [[10.002, 10.8, 13.407], [9.547, 1.473, 2.415], [3.797, 8.763, 6.73], [0.096, 3.974, 1.656], [13.887, 5.415, 4.438], [3.966, 9.05, 13.631], [2.144, 12.749, 0.46], [7.071, 10.626, 10.362], [6.391, 2.823, 4.861], [8.775, 11.022, 4.31], [1.726, 0.16, 5.839], [8.551, 8.934, 13.699], [9.921, 12.141, 8.033], [11.9, 7.312, 13.005], [8.911, 6.806, 11.034], [14.049, 3.888, 7.966], [2.794, 1.7, 2.103], [3.276, 2.946, 10.496], [3.033, 5.187, 3.883], [1.293, 6.301, 11.814], [10.967, 9.461, 10.093], [2.421, 12.984, 12.782], [11.81, 8.264, 0.485], [7.996, 8.09, 7.808], [7.99, 14.438, 5.553], [7.367, 9.943, 6.47], [0.871, 1.67, 13.332], [4.986, 6.645, 11.074], [11.842, 4.594, 0.695], [6.482, 6.42, 5.667], [10.658, 6.626, 7.12], [2.251, 13.641, 3.911], [7.127, 4.131, 8.152], [12.982, 13.785, 6.615], [10.628, 2.614, 6.264], [1.05, 11.211, 6.641], [13.703, 11.256, 2.114], [11.441, 1.713, 13.134], [1.897, 13.867, 9.562], [4.615, 1.105, 13.89], [5.832, 14.635, 9.797], [13.552, 0.966, 10.312], [5.083, 9.187, 3.164], [3.577, 1.308, 6.756], [3.592, 4.779, 14.566], [9.6, 4.711, 14.624], [14.541, 9.587, 12.71], [11.003, 4.233, 10.252], [2.503, 9.957, 9.864], [9.973, 5.194, 3.761], [1.182, 7.605, 1.525], [11.713, 13.313, 4.666], [13.528, 11.612, 9.771], [7.406, 9.205, 1.085], [9.864, 0.793, 9.373], [13.322, 12.952, 13.202], [13.654, 0.282, 1.881], [9.498, 12.474, 2.48], [3.662, 11.539, 3.904], [4.908, 12.235, 7.539], [12.982, 5.259, 13.393], [14.588, 7.153, 5.845], [12.392, 9.843, 6.415], [7.35, 3.312, 12.146], [6.478, 5.195, 1.409], [6.002, 12.016, 14.087], [5.917, 14.414, 2.45], [8.868, 8.129, 2.568], [8.516, 0.356, 14.279], [8.441, 14.406, 11.993], [2.663, 5.867, 8.298], [13.891, 7.576, 9.451]], "Sn": [[5.576, 5.057, 3.772], [5.346, 1.817, 11.544], [8.853, 3.006, 4.288], [2.267, 10.473, 12.349], [9.409, 3.15, 8.596], [12.268, 4.772, 6.347], [6.992, 5.211, 10.5], [14.156, 9.275, 0.545], [2.442, 7.01, 14.028], [7.941, 11.911, 12.42]]}}, "run_times": ["melt and quench on a learned NEP in LAMMPS, and an anneal on PET-MAD-S 1.6, 6 runs (100 atoms): 1,417 to 1,509 s each on 4 vCPUs (AMD EPYC).", "r²SCAN+rVV10 relaxation in VASP, 6 runs (100 atoms): 482 to 1,721 s each on 16 vCPUs (AMD EPYC).", "r²SCAN response to a field in VASP, 4 runs (100 atoms): 2,446 to 4,049 s each on 16 vCPUs (AMD EPYC, Intel Xeon).", "r²SCAN+rVV10 force constants in VASP, 4 runs (100 atoms): 535 to 815 s each on 16 vCPUs (AMD EPYC).", "r²SCAN+rVV10 elastic constants in VASP, 6 runs (100 atoms): 649 to 1,700 s each on 16 vCPUs (AMD EPYC, Intel Xeon).", "HSE06 levels in VASP, 4 runs (100 atoms): 171 to 247 s each on 16 vCPUs (AMD EPYC).", "r²SCAN optical spectrum in VASP, 4 runs (100 atoms): 463 to 686 s each on 16 vCPUs (AMD EPYC, Intel Xeon)."]}